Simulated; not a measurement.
{"formula": "Ba2Ni7F18", "space_group": "P-1", "property": "magnetic ground state among collinear orders", "method": {"name": "r²SCAN+U (U = 2.4 eV on Ni)", "program": "dft", "known_error": "On oxides and halides with a U in our tests, it told rightly whether a magnet has a net moment or is an antiferromagnet in 158 of 184, missed measured ordered moments by 0.3 μB on average, and gave an order to 10 of 11 that really have none. Its competing phases and elements may have used one too. Put on one zero, their energies agreed within 0.13 meV per atom in nine of ten, but about one magnetic run in fifty ended in another state."}, "notes": ["The moments are spins alone, and a site's is that within a sphere whose radius is about 0.4 of its atom's shortest bond.", "A label such as Ni1 counts that element's sites, in the structure's order.", "In our tests on five chlorides and bromides, the gap in r²SCAN with a U was up to 1.5 eV too narrow. We have tested no fluoride, whose gap may be several eV too narrow."], "caution": "Some of these results are doubtful; see the notes after them.", "values": {"magnetic_order": "ferrimagnetic", "kind_of_order_is_decided_in_this_method": true, "net_moment_μB_per_formula_unit": 2.0, "magnetisation_T": 0.07, "site_moments_μB": {"Ni1": -1.75, "Ni2": 1.73, "Ni3": -1.73, "Ni4": 1.73, "F5": -0.06, "F7": 0.08, "F8": 0.06}, "list_of_orders": [{"order": "the ground state's order (spins opposed in none of the Ni2–Ni4 pairs at 3.01 Å, none at 3.05 Å, all of the Ni2–Ni3 pairs at 3.50 Å, all at 3.54 Å and all of the Ni3–Ni4 pairs at 3.69 Å)", "energy_meV_per_magnetic_atom": -9.2}, {"order": "spins opposed in all of the Ni2–Ni4 pairs at 3.01 Å, none at 3.05 Å, all of the Ni2–Ni3 pairs at 3.50 Å, none at 3.54 Å and all of the Ni3–Ni4 pairs at 3.69 Å", "energy_meV_per_magnetic_atom": -8.2}, {"order": "spins opposed in all of the Ni2–Ni4 pairs at 3.01 Å, none at 3.05 Å, all of the Ni2–Ni3 pairs at 3.50 Å, all at 3.54 Å and all of the Ni3–Ni4 pairs at 3.69 Å", "energy_meV_per_magnetic_atom": -7.5}, {"order": "parallel spins", "energy_meV_per_magnetic_atom": 0}]}, "structure": {"cell": {"a": 6.922, "b": 7.225, "c": 7.446, "alpha": 94.44, "beta": 93.24, "gamma": 115.76}, "sites": [["Ba", "2i", 0.3132, 0.6928, 0.1339], ["Ni", "1a", 0, 0, 0], ["Ni", "2i", 0.1818, 0.3848, 0.6962], ["Ni", "2i", 0.1903, 0.8769, 0.6823], ["Ni", "2i", 0.3948, 0.2786, 0.3825], ["F", "2i", 0.0807, 0.2833, 0.929], ["F", "2i", 0.0964, 0.1249, 0.2602], ["F", "2i", 0.0986, 0.6055, 0.7796], ["F", "2i", 0.1084, 0.7717, 0.4257], ["F", "2i", 0.283, 0.0077, 0.9436], ["F", "2i", 0.2953, 0.1754, 0.6212], ["F", "2i", 0.318, 0.5128, 0.4727], ["F", "2i", 0.4802, 0.5615, 0.8232], ["F", "2i", 0.4957, 0.9224, 0.6812]], "relaxed_in": "r²SCAN+U (U = 2.4 eV on Ni)", "starting_structure": "a measured one from the Crystallography Open Database"}, "ground_state": {"method": "r²SCAN+U", "program": "dft", "energy_above_hull_meV_per_atom": 0}, "notes_on_the_results": {"notes": ["By their coarse meshes of k-points, the list's energies can be several meV off.", "Spins are parallel out to 3.20 Å, and opposed in all of the Ni2–Ni3 pairs at 3.50 Å and in all at 3.54 Å.", "This is the lowest state found from 49 collinear starts. The list's distances and energies, per Ni, are from rougher runs with fewer k-points, on the structure relaxed from parallel spins. With the full k-points, and relaxed only where that promised a gain, this state lies 9.2 meV per Ni below parallel spins. Relaxing this order promised next to no gain, so its structure is the one to which the parallel start relaxed. The list leaves out further states, from −7.5 up."]}}